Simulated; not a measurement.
{"formula": "Cd4SiS6", "space_group": "Cc", "property": "Seebeck coefficient against doping and temperature", "of": {"carriers": "holes"}, "method": {"name": "Boltzmann equation at a constant relaxation time, on r²SCAN's bands with spin–orbit coupling", "program": "The DFT code and BoltzTraP2 26.3.1", "known_error": "In our only tests with gaps over 1 eV in r²SCAN, on three oxides and TiCoSb, whose gaps reach 2.2 eV, it fell short of all 14 measured coefficients, typically by a third. Our checks add no k-points between the lines that a note describes, so a value can occasionally be off by several times what they show, above all where many bands cross near an edge, as in a supercell."}, "notes": ["Each mass is that of one parabolic band with as many holes and the same conductivity or Seebeck coefficient.", "The values without an axis are for grains of all orientations side by side. In so low a symmetry the axes are the conductivity's principal ones, which are found anew at each doping and temperature.", "While one sign of carrier conducts, the coefficient depends on how the relaxation time changes with energy, and not on its length. The second set of values has scattering in proportion to the density of states, which in doped crystals missed measurements by more, nearly always falling short, and sometimes had the wrong sign.", "Doping only moves the Fermi level in the static crystal's bands, which is crude at 10²¹ per cm³. Phonon drag and polarons are left out, and whether the crystal can be so doped or so heated isn't calculated.", "The remaining notes are on the crystal's structure and ground state.", "The gap in r²SCAN is typically 20 to 30% too narrow, by our tests."], "caution": "Some of these results are doubtful; see the notes after them.", "structure": {"cell": {"a": 12.432, "b": 7.097, "c": 12.457, "beta": 110.54}, "sites": [["Cd", "4a", 0, 0.0774, 0], ["Cd", "4a", 0.1319, 0.3023, 0.3446], ["Cd", "4a", 0.3167, 0.3879, 0.6926], ["Cd", "4a", 0.3441, 0.1056, 0.0043], ["Si", "4a", 0.0674, 0.23, 0.7549], ["S", "4a", 0.1116, 0.4719, 0.6768], ["S", "4a", 0.1373, 0.0131, 0.2068], ["S", "4a", 0.1405, 0.2703, 0.9354], ["S", "4a", 0.3222, 0.2485, 0.507], ["S", "4a", 0.3863, 0.2617, 0.2031], ["S", "4a", 0.4485, 0.2707, 0.8862]], "relaxed_in": "r²SCAN", "starting_structure": "a measured one from the Crystallography Open Database"}, "values": {"net_doping_per_cm3": [1e+18, 1e+19, 1e+20, 1e+21], "seebeck_coefficient_microvolt_per_K": {"300 K": [597, 400, 218, 90], "600 K": [713, 515, 321, 148], "900 K": [770, 571, 374, 187]}, "seebeck_coefficient_with_scattering_by_density_of_states_microvolt_per_K": {"300 K": [504, 308, 135, 30], "600 K": [623, 425, 234, 79], "900 K": [690, 492, 296, 120]}, "seebeck_coefficient_by_axis_microvolt_per_K": {"best conducting": {"300 K": [581, 385, 204, 80], "600 K": [714, 516, 320, 142], "900 K": [767, 569, 372, 184]}, "second": {"300 K": [620, 423, 233, 82], "600 K": [700, 503, 309, 142], "900 K": [763, 565, 368, 184]}, "third": {"300 K": [580, 385, 218, 142], "600 K": [749, 551, 358, 178], "900 K": [793, 595, 397, 201]}}, "conductivity_over_relaxation_time_1e18_per_ohm_m_s": {"300 K": [0.018, 0.18, 1.7, 14], "600 K": [0.014, 0.14, 1.4, 12], "900 K": [0.012, 0.12, 1.2, 10]}, "conductivity_over_relaxation_time_by_axis_1e18_per_ohm_m_s": {"best conducting": {"300 K": [0.026, 0.26, 2.4, 19], "600 K": [0.019, 0.19, 1.9, 16], "900 K": [0.015, 0.15, 1.5, 14]}, "second": {"300 K": [0.021, 0.22, 2.2, 17], "600 K": [0.018, 0.18, 1.8, 15], "900 K": [0.014, 0.14, 1.4, 12]}, "third": {"300 K": [0.0064, 0.063, 0.54, 5.8], "600 K": [0.0058, 0.058, 0.58, 6.0], "900 K": [0.0055, 0.055, 0.55, 5.3]}}, "fermi_level_below_the_valence_band_top_eV": {"300 K": [-0.11, -0.05, 0.02, 0.13], "600 K": [-0.29, -0.17, -0.05, 0.1], "900 K": [-0.5, -0.32, -0.14, 0.06]}, "conductivity_mass_in_electron_masses": {"300 K": [1.6, 1.6, 1.6, 2.1], "600 K": [2.0, 2.0, 2.0, 2.3], "900 K": [2.4, 2.4, 2.4, 2.7]}, "seebeck_mass_in_electron_masses": {"300 K": [2.2, 2.2, 2.4, 3.2], "600 K": [2.7, 2.7, 2.8, 3.0], "900 K": [2.8, 2.8, 2.8, 2.9]}, "highest_power_factor_over_relaxation_time_1e10_W_per_m_K2_s": {"300 K": 11, "600 K": 27, "900 K": 36}, "doping_at_that_power_factor_per_cm3": {"300 K": 1e+21, "600 K": 1e+21, "900 K": 1e+21}, "seebeck_coefficient_at_that_power_factor_microvolt_per_K": {"300 K": 90, "600 K": 151, "900 K": 187}, "with_a_coefficient_of_at_least_100_microvolt_per_K": {"highest_power_factor_over_relaxation_time_1e10_W_per_m_K2_s": {"300 K": 11}, "doping_at_that_power_factor_per_cm3": {"300 K": 7e+20}, "seebeck_coefficient_at_that_power_factor_microvolt_per_K": {"300 K": 101}}, "gap_of_these_bands_eV": 1.97}, "ground_state": {"method": "r²SCAN", "program": "dft", "energy_above_hull_meV_per_atom": 0, "magnetic_order": "none"}, "notes_on_the_results": {"notes": ["The bands have a gap of 1.97 eV, against a gap of 1.97 eV without spin–orbit coupling.", "Within 0.3 eV of their top, the valence bands have maxima at Γ (one valley), at Γ (one valley, 0.04 eV lower), at Γ (one valley, 0.12 eV lower), at Γ (one valley, 0.18 eV lower) and further off at other points. Valleys with a barrier of under 15 meV between them count as one. Where two bands cross, the interpolation can make the crossing look like a valley.", "The sums count the calculated bands' states within 1.2 eV of the band edges, with BoltzTraP2's limit on the Fermi function's argument (fd._FD_XMAX) set to 60. For the second set, our script finds the mean squared velocity at each energy in bins of 0.005 meV, on up to eight randomly shifted k-meshes.", "BoltzTraP2 interpolated the bands from 339 k-points that symmetry leaves distinct, and misses further points near the edges by about 1 meV. The crystal's lattice planes lie up to 11.7 Å apart, so each k-point near a band edge was put on a line of 12 across the zone, at right angles to those planes. As a check, the sums were repeated with lines of half as many, and with a Fourier series that is smoother from one line to the next, each time with other random shifts. That changes the given tables of Seebeck coefficients and conductivities by 2% or less, with a coefficient's size taken as at least 86 μV/K and at most 500.", "The highest power factor is sought among the dopings of 10¹⁷ to 10²¹ per cm³ that give the coefficient the carriers' own sign, and leave the Fermi level within 0.5 eV of the gap. At 300 and 900 K it is still rising at one of those limits. At 300 K its coefficient is under 100 μV/K in size, so the carriers' own conduction of heat would leave a poor thermoelectric."]}, "run_times": {"this_property": ["r²SCAN+SOC single point with band energies, 3 runs (22 atoms, 24 k-points): from 94 s (bands at 25 k-points) to 3.9 min (bands at 32 k-points) on 16 vCPUs (Intel Xeon), summing to 7.8 min.", "r²SCAN+SOC single point with band energies, 2 runs (22 atoms, 24 k-points): 4.5 min (bands at 122 k-points) and 8.5 min (bands at 123 k-points) on 16 vCPUs (Intel Xeon).", "BoltzTraP2, band interpolation and Boltzmann transport, 3 runs (22 atoms, 28 bands): from 16 s (339 irreducible k-points) to 18 s (234 irreducible k-points) on 4 vCPUs (AMD EPYC), summing to 50 s.", "BoltzTraP2, band interpolation and search for valleys (22 atoms, 28 bands, 100 irreducible k-points): 4 s on 4 vCPUs (Intel Xeon).", "Together these used 5.6 vCPU-hours."]}}